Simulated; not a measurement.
{"capacitor": "A film of wurtzite Al₀.₆₇Sc₀.₃₃N (0001), 8 cation planes thick, at the polar bulk's lattice, between Ir-ended IrAl(001) electrodes", "model": "It's a periodic stack at 0 K, which starts as one domain with abrupt, coherent interfaces, though the search may move their outermost anions. One slab of the electrode joins the film's top to the next image's bottom, which shorts the capacitor. The cell's area is 82.9 Å², each plane has 9 of the film's cations, and the electrodes are strained onto it. The alloy is one ordered arrangement, with the same composition in every layer, and its rarer cations in zigzag chains of neighbours across the film, so its gap can differ from a random alloy's. Unless a change is named, the film starts stoichiometric, in whole bilayers. Polarisation is counted from the flat, layered form's, so it points to the metal-polar face.", "method": "Plane-wave PAW DFT in VASP 6.6.1 at 520 eV, with 3 irreducible k-points, Gaussian smearing of 0.15 eV and no spin. For each face the learned potential PET-MAD proposed structures, from a basin-hopping search of the registry and the outermost atoms' places, at one orientation of the electrode. Where it found several low ones, they were ranked by three DFT steps each, in a film of 6 cation planes whose middle was held as in the bulk. The whole stack's atoms and its third cell vector were then relaxed in r²SCAN+rVV10, with PET-MAD proposing the steps. Every other method is a single point on that structure. A barrier is the distance from the Fermi level to the film's band edge, extrapolated to its outermost cations along the straight line of the electrostatic potential at its middle's atoms, whose slope is the field. In a polar (001) fluorite that line is fitted with a tail from each face, which falls to 31% a plane, so its field is the one that the middle would have without the faces' distortions. r²SCAN+rVV10's edges are those of a crystal that repeats the film's middle, on a Γ-centred mesh and without spin–orbit coupling. Each other method's edges are those, moved by its difference from r²SCAN+rVV10 in the bulk. r²SCAN+rVV10, PBEsol, LDA and RPBE, whose gaps are too small, are each self-consistent in the whole stack, as is TASK, whose gap is wider. The values with HSE06's edges keep r²SCAN+rVV10's potential and Fermi level in the stack. The polarisation is the Berry phase of the crystal that repeats the middle, and the displacement field adds the electrons' response to the film's field, by PBEsol's optical permittivity. A layer's offset is null where it lacks a fifth or more of the bulk's anions. A contact is a pair within 1.2 times the sum of its covalent radii, and isn't a bond where anions lie between two metals.", "known_errors": "These ideal interfaces miss our marks against measured ones, which are rough, oxidised and full of defects. Our 52 barriers with HSE06's edges are a mean of 0.6 eV (28%) off, counting three that we couldn't calculate as wholly wrong, and their changes between electrodes 0.47 eV (94%), with 71% of signs right. In GaN the Fermi level always came out too near the valence band, by up to 1.2 eV. In our own tests, HSE06 in the whole stack differed from its edges alone by a mean of 0.15 eV, and by up to 0.7 (25%). An electrode twice as thick moved two stacks' barriers by up to 0.07 eV (3%), and Quantum ESPRESSO matched VASP's PBEsol barriers to a mean of 0.01 eV (under 1%). The barriers' changes on switching also miss our mark. Eight are a mean of 0.7 eV (130%) from measured ones, which is worse than guessing no change. SrRuO₃'s screening length on BaTiO₃ is 2.1 and 3.4 times two measured ones. An electrode twice as thick moved two stacks' changes by 0.05 eV (14 and 10%). Faces of nearly the same energy can have very different barriers, and the search can miss a lower one. Between HfO₂, Hf₀.₅Zr₀.₅O₂ and ZrO₂ on one electrode, beyond the usual shift between those films, 30% of the barriers differed by over 0.25 eV (14% of their mean), and the worst by 2.5 eV, which can reverse the change on switching. So such a difference may come from the face that was found, and not from the film or electrode.", "numerical_checks": "The relaxation took 6 DFT points, and left a largest force of 0.016 eV/Å. A single point with spin ended with no moment over 0.05 µB. A finer k-mesh moves PBEsol's barriers by up to 0.013 eV (0.5% of its gap), and the voltage across the film from -0.405 to -0.429 V (by 6%).", "doubts": ["The electrode is strained by up to 5.7%."], "the_film's_bulk": {"lattice": "stress-free", "atoms_in_its_cell": 12, "that_cell's_r²SCAN+rVV10_edges_A": [5.636, 5.657, 4.96], "angles_deg": [90.0, 90.0, 119.9], "gaps_eV": {"r²SCAN+rVV10": 3.28, "PBEsol": 2.8, "LDA": 2.75, "RPBE": 2.94, "TASK": 3.93, "HSE06": 4.2}, "the_polar_phase's_r²SCAN+rVV10_polarisation_across_the_film_uC_per_cm2": 106.3, "its_PBEsol_optical_permittivity": 5.7}, "the_electrodes": {"crystal": "CsCl-type IrAl", "face": "Ir-ended IrAl(001)", "r²SCAN+rVV10_bulk_a_b_c_A": [2.99, 2.99, 2.99], "principal_strains_to_fit_the_film_percent": [-1.6, -5.7], "atomic_planes": 7, "atoms_in_its_first_plane": {"Ir": 10}}, "on_switching": {"about": "The downward state is the upward one inverted. Each polarity has its own lowest interfaces, so these include any change in their bonding or registry, which a real electrode may not follow. The effective screening length is ε₀ times the barrier's change over the displacement field's, and is negative where that bonding outweighs the imperfect screening.", "either_electrode": {"electron_barrier_with_the_polarisation_pointing_away_less_towards_it_eV": {"r²SCAN+rVV10": 0.46, "PBEsol": 0.41, "LDA": 0.41, "RPBE": 0.41, "TASK": 0.51, "the_methods_agree_in_sign": "yes", "PBEsol_on_a_finer_k-mesh": 0.43}, "r²SCAN+rVV10_effective_screening_length_A": 0.02}}, "polarised_upwards": {"outcome": "It stays polar, with 97% of the bulk's polarisation across its middle.", "between_the_outermost_cation_planes_A": 17.34, "barriers_at_the_bottom_and_top_eV": {"HSE06's edges on r²SCAN+rVV10's line-up": {"for_electrons": [2.07, 1.61], "for_holes": [2.02, 2.49]}, "r²SCAN+rVV10": {"for_electrons": [1.73, 1.27], "for_holes": [1.45, 1.91]}, "PBEsol": {"for_electrons": [1.42, 1.02], "for_holes": [1.27, 1.68]}, "LDA": {"for_electrons": [1.38, 0.98], "for_holes": [1.26, 1.67]}, "RPBE": {"for_electrons": [1.52, 1.11], "for_holes": [1.32, 1.73]}, "TASK": {"for_electrons": [2.18, 1.67], "for_holes": [1.64, 2.15]}, "PBEsol_on_a_finer_k-mesh": {"for_electrons": [1.43, 1.0], "for_holes": [1.26, 1.69]}}, "upward_field_in_the_film_MV_per_cm": {"r²SCAN+rVV10": -2.7, "PBEsol": -2.3, "LDA": -2.3, "RPBE": -2.4, "TASK": -2.9}, "r²SCAN+rVV10_in_the_middle": {"upward_polarisation_of_its_structure_at_no_field_uC_per_cm2": 103.5, "upward_displacement_field_uC_per_cm2": 102.1, "strain_across_the_film_percent": -0.3}, "r²SCAN+rVV10_cation_planes_from_the_bottom": {"height_A": [0.0, 2.48, 4.95, 7.43, 9.9, 12.38, 14.84, 17.34], "cations'_offset_above_their_layer's_anions_A": [0.44, 0.49, 0.49, 0.49, 0.49, 0.49, 0.48, 0.52], "that_offset_in_the_bulk_A": [0.5, 0.5, 0.5, 0.5, 0.5, 0.5, 0.5, 0.5], "states_at_the_Fermi_level_per_eV_and_cation": [0.023, 0.0023, 0.00026, 9.5e-05, 0.00034, 0.0024, 0.015, 0.048], "cations'_mean_Bader_charge_e": [2.21, 2.22, 2.23, 2.23, 2.23, 2.22, 2.22, 2.16]}, "r²SCAN+rVV10_interfaces": {"bottom": {"outermost_cations_to_the_electrode's_first_plane_A": 2.46, "that_plane's_buckling_A": 0.21, "outermost_non-metals'_heights_beyond_those_cations_A": {"N": [0.25, 0.28, 0.31, 0.45, 0.46, 0.46, 0.49, 0.51, 0.73]}, "contacts_from_the_film_to_the_electrode": [{"pair": "N–Ir", "per_nm2": 12.1, "shortest_and_mean_A": [2.04, 2.14]}, {"pair": "Sc–Ir", "per_nm2": 12.1, "shortest_and_mean_A": [2.69, 3.1]}, {"pair": "Al–Ir", "per_nm2": 12.1, "shortest_and_mean_A": [2.71, 2.96]}], "Bader_charge_of_the_electrode's_nearer_half_e_per_nm2": 1.39, "outermost_non-metals'_mean_Bader_charges_e": {"N": -1.87}, "search": "PET-MAD relaxed 192 structures, and DFT tried 3. In J/m² over the chosen one they had 0.00, 0.00, 0.27 in r²SCAN+rVV10, roughly, and 0.00, 0.00, 0.26 on PET-MAD."}, "top": {"outermost_cations_to_the_electrode's_first_plane_A": 2.05, "that_plane's_buckling_A": 0.16, "outermost_non-metals'_heights_beyond_those_cations_A": {"N": [-0.78, -0.71, -0.7, -0.49, -0.49, -0.44, -0.43, -0.32, -0.32]}, "contacts_from_the_film_to_the_electrode": [{"pair": "N–Ir", "per_nm2": 4.8, "shortest_and_mean_A": [2.37, 2.4]}, {"pair": "Al–Ir", "per_nm2": 21.7, "shortest_and_mean_A": [2.5, 2.71]}, {"pair": "Sc–Ir", "per_nm2": 13.3, "shortest_and_mean_A": [2.59, 2.99]}, {"pair": "Sc–Al", "per_nm2": 1.2, "shortest_and_mean_A": [3.45, 3.45]}], "Bader_charge_of_the_electrode's_nearer_half_e_per_nm2": -5.69, "outermost_non-metals'_mean_Bader_charges_e": {"N": -2.11}, "search": "PET-MAD relaxed 192 structures, and DFT tried 2. In J/m² over the chosen one they had 0.00, 0.00 in r²SCAN+rVV10, roughly, and 0.00, 0.03 on PET-MAD."}}, "r²SCAN+rVV10_structure": {"formula": "Sc24N72Al78Ir40", "cell_A": [[5.636, 0.0, 0.0], [-2.818, 14.715, 0.0], [-1.455, -3.225, 30.998]], "only_these_atoms_are_printed": "those from 0.7 Å inside the outermost cations' planes to 3.7 Å outside", "atoms_x_y_z_A": "Ir 1.73 11.56 -2.52; Ir -1.07 11.47 -2.52; Ir 1.72 14.22 -2.51; Ir 1.74 2.65 -2.48; Ir 1.76 5.73 -2.46; Ir -1.06 14.43 -2.46; Ir -1.05 8.42 -2.46; Ir 4.55 2.43 -2.44; Ir -1.04 5.44 -2.39; Ir 1.78 8.75 -2.31; N 1.73 12.86 -0.73; N 1.82 6.46 -0.51; N -1.06 11.51 -0.49; N -0.99 7.95 -0.46; N 4.54 1.77 -0.46; N 1.72 2.95 -0.45; N -0.82 14.60 -0.31; N -0.78 4.87 -0.28; N 2.05 9.60 -0.25; Sc -0.04 9.73 -0.11; Sc 2.75 14.68 -0.07; Sc 2.80 4.69 -0.05; Al 2.80 11.35 -0.04; Al -0.03 12.96 -0.01; Al 0.05 6.49 0.06; Al 2.79 1.54 0.07; Al 2.86 7.93 0.07; Al -0.02 3.19 0.08; N 0.02 12.81 16.64; N 2.98 1.78 16.85; N 0.17 2.89 16.86; N 2.83 7.95 16.91; N 2.83 11.43 16.91; N 2.65 14.46 17.02; N 2.66 4.93 17.02; Sc -0.83 4.77 17.20; Sc -0.84 14.62 17.21; Al -0.94 8.08 17.23; Al -0.93 11.31 17.24; Sc 1.63 9.69 17.33; Al 1.91 3.25 17.43; Al 4.72 1.42 17.43; Al 1.68 6.55 17.51; Al 1.68 12.83 17.51; Ir 3.06 5.21 19.33; Ir 3.09 8.17 19.33; Ir 3.09 11.21 19.33; Ir -2.58 14.17 19.33; Ir 3.10 2.27 19.39; Ir 0.28 2.40 19.39; Ir 0.30 11.22 19.43; Ir 0.30 8.16 19.43; Ir 0.29 5.28 19.48; Ir 0.30 14.10 19.49; Al -1.12 9.69 20.76; Al 1.69 9.69 20.78; Al -1.15 6.73 20.82; Al -1.15 12.65 20.82; Al 4.49 3.80 20.83; Al 1.67 0.86 20.83; Al 1.70 3.81 20.86; Al 1.71 6.74 20.86; Al 4.52 0.86 20.86; Al 1.71 12.63 20.87"}}, "run_times": ["r²SCAN+rVV10 relaxation of the film's bulk crystal in VASP (12 atoms): 1,844 s on 32 vCPUs (AMD EPYC).", "r²SCAN+rVV10, PBEsol, LDA, RPBE, TASK band edges of the film's bulk crystal in VASP (12 atoms): 82 s on 32 vCPUs (Intel Xeon).", "HSE06 band edges of the film's bulk crystal in VASP (12 atoms): 927 s on 32 vCPUs (AMD EPYC).", "r²SCAN+rVV10 Berry phases and PBEsol optical permittivity of the film's bulk crystal in VASP (12 atoms): 672 s on 32 vCPUs (AMD EPYC).", "r²SCAN+rVV10 relaxation of an electrode's bulk crystal in VASP (2 atoms): 121 s on 16 vCPUs (AMD EPYC).", "search for an interface's structure with the learned potential PET-MAD, 2 runs (142 atoms): 900 to 1,120 s each on 32 vCPUs (AMD EPYC).", "first relaxation of a capacitor with the learned potential PET-MAD, 5 runs (178 to 214 atoms): 17 to 21 s each on 8 vCPUs (AMD EPYC).", "r²SCAN+rVV10 relaxation of a capacitor in VASP, with steps from PET-MAD, 5 runs (178 to 214 atoms): 2,431 to 7,379 s each on 32 vCPUs (AMD EPYC, Intel Xeon).", "r²SCAN+rVV10 single point of a capacitor in VASP, with Bader charges by critic2 (214 atoms): 2,323 s on 32 vCPUs (AMD EPYC).", "PBEsol, LDA, RPBE single points of a capacitor in VASP (214 atoms): 2,344 s on 32 vCPUs (AMD EPYC).", "PBEsol single point of a capacitor in VASP (214 atoms): 1,600 s on 32 vCPUs (AMD EPYC).", "r²SCAN+rVV10 single point of a capacitor with spin in VASP (214 atoms): 4,470 s on 32 vCPUs (AMD EPYC).", "TASK single point of a capacitor in VASP (214 atoms): 2,828 s on 32 vCPUs (AMD EPYC).", "r²SCAN+rVV10 band edges and Berry phase of a crystal that repeats the film's middle in VASP (12 atoms): 125 s on 32 vCPUs (AMD EPYC)."]}